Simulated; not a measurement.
{"formula": "Gd4Al4O11", "space_group": "Pm", "property": "surface energy and band edges", "of": {"face": "(1 0 0)", "terminations": ["2 O, with Gd2Al2 at 1.14 Å beneath it as cut", "2 O, with O at 0.76 Å, Gd2Al2 at 1.13 Å, O at 1.50 Å, 2 O at 2.27 Å, 2 O at 2.62 Å and O at 3.38 Å beneath it as cut"]}, "method": {"name": "r²SCAN on a slab, with HSE06 for the band edges that are marked so", "program": "dft", "known_error": "Magnets with a gap are untested, and on ten faces of other crystals ionisation energies were on average 0.8 eV too low in r²SCAN and 0.4 eV off in HSE06, and up to 1.7 and 1.1 too low."}, "notes": ["The slab was started in the crystal's magnetic order, and no other was tried at the face.", "The band edges are the crystal's own, and leave out the face's states in the gap, which either side may hold.", "The moments are sizes, for each element's outermost atoms, however deep those lie. Each is within a sphere whose radius is about 0.4 of its atom's shortest bond, so a change in that bond at the face changes the value by that alone.", "The slab's two sides differ, so its energy and stress are their means, and any pair of numbers is in the order of the terminations.", "The slab's atoms weren't shaken in DFT, so any distortion that orders the orbitals at the face may have been missed. In our tests with a U on six faces whose ions have a choice of orbitals, shaking lowered two surface energies, by 12 and 23%.", "The slab is bare and stoichiometric. A learned potential (PET-OMat, with Tb for Gd) chose its cut and starting positions, from which r²SCAN relaxed it, with its middle held. A reconstruction may have been missed.", "The remaining notes are on the crystal's structure and ground state.", "The gap in r²SCAN is typically 20 to 30% too narrow, by our tests.", "r²SCAN can choose the wrong magnetic order, or give one to a crystal that really has none."], "structure": {"cell": {"a": 5.243, "b": 7.415, "c": 5.298, "beta": 90.17}, "sites": [["Gd", "1a", 0, 0, 0], ["Gd", "1a", 0.4848, 0, 0.5013], ["Gd", "1b", 0.4994, 0.5, 0.5746], ["Gd", "1b", 0.9855, 0.5, 0.0781], ["Al", "2c", 0.4931, 0.2511, 0.0383], ["Al", "2c", 0.9919, 0.2515, 0.5392], ["O", "1a", 0.5633, 0, 0.0547], ["O", "1a", 0.9211, 0, 0.5516], ["O", "1b", 0.422, 0.5, 0.0233], ["O", "2c", 0.2094, 0.2144, 0.2553], ["O", "2c", 0.2766, 0.2126, 0.7536], ["O", "2c", 0.7098, 0.2891, 0.3228], ["O", "2c", 0.7767, 0.2862, 0.823]], "relaxed_in": "r²SCAN", "starting_structure": "a calculated one from the Open Quantum Materials Database", "slab": {"atoms": 57, "thickness_A": 15.7, "surface_cell": {"a": 5.3, "b": 7.42, "gamma": 90.0}}}, "values": {"mean_surface_energy_J_per_m2": 1.61, "ionisation_energy_eV": [3.67, 3.46], "electron_affinity_eV": [2.42, 2.21], "ionisation_energy_hse06_eV": [3.82, 3.59], "electron_affinity_hse06_eV": [1.42, 1.18], "empty_surface_states_below_conduction_bottom_eV": 0.54, "mean_tensile_surface_stress_averaged_over_directions_N_per_m": 2.5, "outer_atoms_move_out_from_slab_middle_A": [{"O": -0.2}, {"O": -0.21}], "moment_within_spheres_of_topmost_atoms_μB": [{"Gd": 6.83}, {"Gd": 6.84}], "their_moment_within_spheres_in_the_crystal_μB": [{"Gd": 6.87}, {"Gd": 6.87}]}, "ground_state": {"method": "r²SCAN", "program": "dft", "energy_above_hull_meV_per_atom": 75, "magnetic_order": "ferrimagnetic"}, "notes_on_the_results": {"notes": ["The cut breaks 12.7 Gd–O (2.31 to 2.51 Å) and 10.2 Al–O (1.90 Å) bonds per nm², besides 10.2 Gd–O (2.97 to 3.11 Å) contacts, for the two new faces together.", "The remaining notes are on the crystal's structure and ground state.", "Its opposed Gd moments are equal, as in an antiferromagnet, and it counts as ferrimagnetic only because no symmetry relates their sites."]}, "run_times": {"this_property": ["The learned potential PET-OMat, first guess at the structure, which DFT may not use (19 atoms): 12 s on 4 vCPUs (AMD EPYC).", "The learned potential PET-OMat, screening and relaxations of candidate slabs, 4 runs (at most 96 atoms): from 93 s (1 face) to 4.5 min (13 faces) on 16 vCPUs, summing to 10 min.", "r²SCAN single point, 18 runs (spin-polarised): from 19 s (38 atoms, 30 k-points) to 15 min (114 atoms, 48 k-points, cell with vacuum) on 16 vCPUs (AMD EPYC), summing to 42 min.", "r²SCAN single point, 2 runs (19 atoms, 60 k-points, spin-polarised): 31 to 34 s each on 4 vCPUs (AMD EPYC).", "r²SCAN relaxation in a fixed cell, 6 runs (spin-polarised, cell with vacuum): from 61 s (38 atoms, 12 k-points, 7 steps) to 5.0 min (114 atoms, 15 k-points, 5 steps) on 16 vCPUs (AMD EPYC), summing to 14 min.", "r²SCAN single point with band energies, 3 runs (bands at 22 k-points, spin-polarised, cell with vacuum): from 2.5 min (57 atoms, 24 k-points) to 9.6 min (114 atoms, 18 k-points) on 16 vCPUs (AMD EPYC), summing to 15 min.", "r²SCAN single point with band energies (19 atoms, 32 k-points, bands at 1 k-point, spin-polarised): 22 s on 4 vCPUs (AMD EPYC).", "HSE06 single point with band energies (19 atoms, 32 k-points, bands at 2 k-points, spin-polarised): 91 s on 16 vCPUs (Intel Xeon).", "HSE06 single point, 3 runs (spin-polarised, cell with vacuum): from 3.4 min (38 atoms, 12 k-points) to 12 min (76 atoms, 8 k-points) on 16 vCPUs (AMD EPYC), summing to 20 min.", "Together these used 27 vCPU-hours.", "These runs were for 4 cuts of its faces together."]}}